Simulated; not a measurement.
{"what": "The least recoil energy that knocks AsH off a surface, as in sputtering and in the ion step of plasma atomic layer etching", "surface": "GaAs(100)-(2×2), ending in As dimers with one H each", "kick": "It's given to the group AsH, led by its As, along the outward normal.", "series": "Other records change the material, its ending, the modifier, its coverage, the kicked atoms or the angle.", "method": "Born–Oppenheimer molecular dynamics in plane-wave PAW DFT, with r²SCAN in VASP, a cutoff of 400 eV and no dipole correction. It has a shifted 2×2 mesh, Gaussian smearing of 0.08 eV, whose free energy it follows, and the PAW files As, Ga_d and H.", "search": "The kicked atoms are given one common velocity, and the rest start still, at 0 K. Velocity Verlet moves them on VASP's forces, with no thermostat and a time step that keeps each move under about 0.1 Å. As bonds stretch, the electrons are solved again from spin-polarised starts, and a lower state is taken. A trial near the threshold then goes back to about where that state became the lower. The energy that it still gains is added to the outward motion of the kicked atoms and their ligands. A trial ends once the leading atom has turned back, or has come clear, with whatever it carries, by 2.5 Å more than the covalent radii's sum and at least 4 Å, or by 0.8 Å less once it's over the whole slab and pulled by under 0.2 eV/Å. One that does neither in 1.6 ps or 700 steps, or that nears the slab's next image, counts as not leaving. One that is clear counts as leaving if it has energy to spare. That is its kinetic energy along the normal, less the binding that remains and the numerical drift of the total energy, of which a hot molecule, or one with atoms that weren't kicked, is charged only its rise's share. The binding comes from the slab and the fragment calculated apart, each neutral and as it stands. Kicks are tried until one that takes it off and one that doesn't lie within 6%. That assumes that a stronger kick never does less, which can fail where the atom runs into others or can take them with it. Where that seemed likely, a weaker kick was tried too.", "limits": "This is one site and one direction, and counts only the first flight. What leaves is taken to be neutral, and the electrons stay in their lowest state that was found. Their total spin is free to change, which a real flight may be too quick for, and would then cost more. There are no vibrations, which would spread the threshold, and no spin–orbit coupling, which would lower it for a heavy open-shell atom. It isn't the ion energy at which sputtering begins, since an ion passes on only part of its energy, and that has to be turned outwards.", "check_against_measurements": "Three thresholds in r²SCAN were checked against electron-beam damage. A threshold's largest part is the energy to free an atom, which was checked by 24 elements' cohesive energies, without zero-point or spin–orbit terms. In r²SCAN those are a mean of 0.36 eV (6%) off, and the differences between elements 0.51 eV (25%), of which 94% have the right sign. The three thresholds meet the marks that were set beforehand, and those differences miss theirs, of 20%. Neither check has a surface of this sort, so it's unchecked.", "slab": "Ga₃₂As₄₀H₈, over 128 Å². The slab was cut from the bulk crystal, with 9 atomic layers and a back of As dimers with one H each, which fills its bands. The lowest 4 layers and their H are held. Its lattice is r²SCAN+rVV10's, from our DFT code. Its free atoms were relaxed in r²SCAN in VASP, to a largest force of 0.03 eV/Å.", "threshold_in_r²SCAN": {"eV": 6.19, "between_eV": [6.179, 6.519], "found": "where the spare energy vanishes, by interpolation", "the_As_leaves_just_above_it_as": "AsH", "ratio_to_the_frozen_removal_energy": 1.32, "note": "After a kick of 6.179 eV, AsH comes clear, but too slowly along the normal to get away. It then still has 0.6 eV of sideways motion, and wasn't followed further, so it might bounce off, and a kick under this threshold remove it in the end."}, "the_kicked_atoms": {"about": "In r²SCAN, before the kick. Bonds are judged by distance, up to 1.25 times the covalent radii's sum, but none is counted between a compound's cations, and only one for an H on a non-metal. Bader's charges scatter by about 0.1 e between like atoms.", "kicked_mass_Da": 75.9, "depth_of_the_As_under_the_highest_atom_Å": 1.44, "bonds_to_the_rest_Å": {"As–Ga": [2.52, 2.52], "As–As": [2.5]}, "bonds_within_the_group_Å": {"As–H": [1.51]}, "Bader_charges_e": {"the_kicked_As": -0.09, "the_whole_group": -0.29, "mean_of_the_atoms_that_hold_it": {"As": -0.35, "Ga": 0.67}}, "the_slab's_gap_on_these_k_points_eV": 1.51}, "frozen_removal_energy": {"about": "The energy to take the kicked atoms far away with every atom frozen, theirs and the slab's, as single points on the r²SCAN structure. The slab and the free atoms are each neutral, and each the lowest that a few starting spins led to. The other methods start from r²SCAN's electronic states, and only rVV10 has long-range dispersion. Nothing relaxes, so it's more than a desorption energy.", "eV": {"r²SCAN": 4.7, "r²SCAN+rVV10": 4.9, "PBEsol": 4.95, "RPBE": 3.92, "HSE06": 4.74}, "the_methods": "agree that it costs energy", "spread_eV": 1.03, "spread_%_of_r²SCAN's": 22.0, "moments_in_r²SCAN_μB": {"free AsH": 2, "the slab that is left": 0.0}}, "trials_in_r²SCAN": [{"kick_eV": 6.179, "outcome": "AsH comes clear, but would fall back", "after_fs": 479, "steps_calculated": 293, "highest_rise_of_the_group's_centre_Å": 4.47, "kinetic_energy_along_the_normal_eV": 0.0, "binding_that_remains_eV": 0.05, "spare_eV": -0.02, "gained_by_changes_of_spin_state_eV": 0.07, "drift_of_the_total_energy_%_of_the_kick": -2.4}, {"kick_eV": 6.519, "outcome": "AsH leaves", "after_fs": 222, "steps_calculated": 160, "highest_rise_of_the_group's_centre_Å": 4.59, "kinetic_energy_along_the_normal_eV": 0.73, "binding_that_remains_eV": 0.07, "spare_eV": 0.63, "gained_by_changes_of_spin_state_eV": 0.07, "drift_of_the_total_energy_%_of_the_kick": 1.5}, {"kick_eV": 6.877, "outcome": "AsH leaves", "after_fs": 176, "steps_calculated": 126, "highest_rise_of_the_group's_centre_Å": 4.35, "kinetic_energy_along_the_normal_eV": 1.27, "binding_that_remains_eV": 0.05, "spare_eV": 1.18, "gained_by_changes_of_spin_state_eV": 0.07, "drift_of_the_total_energy_%_of_the_kick": 1.6}], "the_slowest_flight_that_left": {"about": "In r²SCAN, after the kick of 6.519 eV. The rise, the kinetic energy and the pull are along the normal, for the centre of mass of the kicked atoms with any ligands that hung on them, less any that have broken away. Their moment is that within the PAW spheres, which hold only part of it.", "columns": ["fs", "rise_Å", "kinetic_energy_eV", "the_cell's_potential_energy_eV", "pull_back_eV_per_Å", "moment_μB"], "rows": [[13.66, 0.54, 5.78, 0.74, 2.41, 0.0], [27.59, 1.05, 4.38, 1.99, 2.89, 0.0], [42.47, 1.5, 3.2, 3.08, 2.18, 0.0], [62.04, 2.02, 2.32, 3.97, 1.38, 0.3], [84.89, 2.52, 1.57, 4.27, 1.49, 0.49], [111.7, 3.0, 1.04, 4.6, 0.65, 0.69], [144.1, 3.51, 0.86, 4.72, 0.34, 0.77], [179.5, 4.01, 0.77, 4.67, 0.09, 0.81], [215.38, 4.51, 0.73, 4.71, 0.08, 0.83]], "hardest_pull_eV_per_Å": 2.91, "at_a_rise_of_Å": 0.94, "as_AsH_comes_clear": {"angle_from_the_normal_deg": 32, "kinetic_energy_of_its_sideways_motion_eV": 0.3, "kinetic_energy_of_its_rotation_and_vibration_eV": 0.25, "kinetic_energy_of_the_slab_eV": 0.63, "largest_move_of_an_atom_of_the_slab_Å": 0.86}}, "tests_of_the_method": {"The frozen removal energy in r²SCAN on a Γ-centred 3×3 mesh": {"eV": 4.69, "difference_eV": -0.01, "difference_%": -0.2}}, "structure": {"about": "In Å, with atoms counted from 0.", "cell": [[11.295, 0.0, 0.0], [0.0, 11.295, 0.0], [0.0, 0.0, 27.7]], "symbols": ["As", "As", "As", "As", "As", "As", "As", "As", "Ga", "Ga", "Ga", "Ga", "Ga", "Ga", "Ga", "Ga", "As", "As", "As", "As", "As", "As", "As", "As", "Ga", "Ga", "Ga", "Ga", "Ga", "Ga", "Ga", "Ga", "As", "As", "As", "As", "As", "As", "As", "As", "Ga", "Ga", "Ga", "Ga", "Ga", "Ga", "Ga", "Ga", "As", "As", "As", "As", "As", "As", "As", "As", "Ga", "Ga", "Ga", "Ga", "Ga", "Ga", "Ga", "Ga", "As", "As", "As", "As", "As", "As", "As", "As", "H", "H", "H", "H", "H", "H", "H", "H"], "positions": [[10.474, 4.824, 3.444], [0.935, 6.565, 3.049], [9.293, 9.295, 3.444], [1.889, 1.906, 3.049], [3.645, 3.647, 3.444], [7.536, 7.554, 3.049], [4.826, 10.472, 3.444], [6.582, 0.918, 3.049], [8.466, 5.85, 4.573], [0.005, 8.269, 4.573], [8.272, 11.289, 4.589], [0.199, 2.83, 4.589], [2.625, 5.642, 4.589], [5.846, 8.477, 4.589], [2.819, 0.202, 4.573], [5.653, 2.621, 4.573], [1.412, 4.236, 6.158], [4.236, 7.06, 5.899], [1.412, 9.883, 5.864], [4.236, 1.412, 6.125], [7.06, 4.236, 5.864], [9.883, 7.06, 6.125], [7.06, 9.883, 6.158], [9.883, 1.412, 5.899], [0.0, 5.648, 7.434], [2.824, 8.471, 7.434], [0.0, 0.0, 7.434], [2.824, 2.824, 7.434], [5.648, 5.648, 7.434], [8.471, 8.471, 7.434], [5.648, 0.0, 7.434], [8.471, 2.824, 7.434], [4.279, 4.2, 8.861], [7.091, 7.02, 8.874], [4.193, 9.919, 8.861], [7.028, 1.452, 8.873], [9.839, 4.272, 8.86], [1.38, 7.1, 8.874], [9.926, 9.848, 8.861], [1.444, 1.372, 8.874], [2.841, 5.647, 10.176], [5.63, 8.472, 10.176], [2.822, 11.28, 10.417], [5.65, 2.839, 10.417], [8.469, 5.633, 10.418], [0.002, 8.487, 10.417], [8.488, -0.001, 10.176], [11.276, 2.825, 10.175], [7.059, 4.237, 11.938], [9.882, 7.061, 11.915], [7.057, 9.884, 11.522], [9.881, 1.414, 11.545], [1.409, 4.238, 11.52], [4.234, 7.061, 11.545], [1.412, 9.885, 11.937], [4.234, 1.413, 11.915], [5.626, 5.877, 13.163], [8.244, 8.498, 13.149], [5.871, 11.271, 13.151], [8.491, 2.595, 13.162], [0.224, 5.623, 13.15], [2.844, 8.244, 13.163], [11.274, 0.23, 13.163], [2.595, 2.851, 13.147], [10.475, 3.647, 14.302], [1.896, 6.567, 14.705], [9.29, 10.473, 14.3], [0.926, 1.908, 14.705], [3.642, 4.825, 14.3], [6.573, 7.555, 14.705], [4.829, 9.294, 14.302], [7.545, 0.919, 14.706], [10.189, 4.482, 2.0], [9.578, 9.637, 2.0], [3.93, 3.989, 2.0], [4.541, 10.13, 2.0], [10.166, 3.995, 15.744], [9.6, 10.124, 15.741], [3.951, 4.476, 15.74], [4.52, 9.642, 15.743]], "held_atoms": [0, 1, 2, 3, 4, 5, 6, 7, 8, 9, 10, 11, 12, 13, 14, 15, 16, 17, 18, 19, 20, 21, 22, 23, 24, 25, 26, 27, 28, 29, 30, 31, 72, 73, 74, 75], "kicked_atoms": [64, 76], "direction_of_the_kick": [0, 0, 1], "moves_of_over_0.2_Å_by_the_end_of_the_trial_at_6.519_eV": {"As 51": [0.14, 0.0, 0.23], "As 52": [-0.03, -0.13, 0.27], "As 54": [-0.08, 0.1, 0.16], "Ga 59": [-0.44, -0.29, -0.3], "Ga 60": [0.23, 0.36, -0.13], "Ga 62": [0.1, 0.2, 0.5], "Ga 63": [-0.21, -0.1, 0.47], "As 64": [0.89, -0.85, 4.61], "As 67": [0.46, -0.45, 0.58], "H 76": [2.74, -1.11, 3.34], "H 77": [-0.19, -0.01, 0.14], "H 78": [0.01, 0.19, 0.15]}}, "run_times": ["r²SCAN relaxation in VASP (80 atoms): 941 s on 32 vCPUs (Intel Xeon).", "single point in VASP (r²SCAN), 7 runs (78 to 80 atoms): 296 to 3,221 s each on 32 vCPUs (AMD EPYC).", "single points of a free atom or molecule in VASP, in several spin states (r²SCAN), 4 runs (2 atoms): 51 to 107 s each on 16 vCPUs (AMD EPYC, Intel Xeon).", "a leg of a r²SCAN trajectory in VASP, 41 runs (80 atoms): 2,979 to 5,869 s each on 32 vCPUs (AMD EPYC, Intel Xeon).", "single points in VASP (r²SCAN, r²SCAN+rVV10, PBEsol, RPBE), 2 runs (78 to 80 atoms): 468 to 1,484 s each on 32 vCPUs (AMD EPYC).", "single points of a free atom or molecule in VASP, in several spin states (r²SCAN, r²SCAN+rVV10, PBEsol, RPBE) (2 atoms): 128 s on 16 vCPUs (AMD EPYC).", "r²SCAN single point in VASP, with Bader's charges by critic2 (80 atoms): 255 s on 32 vCPUs (AMD EPYC).", "single points in VASP (r²SCAN, HSE06), 2 runs (78 to 80 atoms): 4,160 to 8,179 s each on 32 vCPUs (AMD EPYC).", "single points of a free atom or molecule in VASP, in several spin states (r²SCAN, HSE06) (2 atoms): 119 s on 16 vCPUs (AMD EPYC)."]}